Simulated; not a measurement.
{"formula": "ScPaBr6", "space_group": "C2/m", "property": "effective masses", "method": {"name": "r²SCAN+rVV10 without spin–orbit coupling or phonons, as the bare bands' conductivity masses, averaged over each edge's carriers at 300 K", "program": "The DFT code and BoltzTraP2 26.3.1", "known_error": "We have no test on magnets or on f bands, whose masses depend strongly on the functional."}, "notes": ["A carrier's mass is the harmonic mean over directions.", "The distance to the next band is the least at one k-point, among the states within 0.1 eV of the edge.", "The moments are held in their order, which a real crystal may have lost at 300 K. Another order, even of nearly the same energy, can halve or double a heavy mass.", "Values are capped at 50 mₑ. A heavier mass is only rough, and the interpolation's noise can make it far too light.", "In reality an actinide's 5f bands are much changed by spin–orbit coupling and by correlation, which are left out, so the figures for any edge that is made of them are only a rough guide.", "The remaining notes are on the crystal's structure and ground state.", "Few compounds of Pa have been made, so a missing competing phase is likelier than usual.", "A partly filled 5f shell has several states in r²SCAN, and a calculation can end in one that is up to 0.1 eV per atom above the lowest, with another gap and another ranking of the magnetic orders.", "r²SCAN puts the filled 5f levels of protactinium too high and the empty ones too low, so the real gap may be much wider than r²SCAN's, as it was by 1.5 to 2 eV in our tests of three dioxides.", "r²SCAN+rVV10 can choose the wrong magnetic order, or give one to a crystal that really has none."], "caution": "Some of these results are doubtful; see the notes after them.", "structure": {"cell": {"a": 6.799, "b": 11.811, "c": 6.788, "beta": 109.39}, "sites": [["Sc", "2a", 0, 0, 0], ["Pa", "2d", 0, 0.5, 0.5], ["Br", "4i", 0.2469, 0, 0.7591], ["Br", "8j", 0.2334, 0.165, 0.239]], "relaxed_in": "r²SCAN+rVV10", "starting_structure": "a calculated one from the Alexandria database"}, "values": {"electron_mass_mₑ": 1.1, "electron_masses_by_direction_mₑ": {"along [101]": 0.39, "along [10−1]": 9.1, "along b": "over 50"}, "electron_mass_within_layers_mₑ": 0.75, "electron_density_of_states_mass_mₑ": 4.5, "effective_density_of_conduction_states_at_300_K_per_cm3": 2.4e+20, "distance_to_the_next_conduction_band_of_its_spin_eV": 0.03, "hole_mass_mₑ": 2.0, "hole_masses_by_direction_mₑ": {"along [101]": 0.71, "along b": 16, "along [10−1]": 45}, "hole_mass_within_layers_mₑ": 1.4, "hole_density_of_states_mass_mₑ": 4.5, "effective_density_of_valence_states_at_300_K_per_cm3": 2.4e+20, "distance_to_the_next_valence_band_of_its_spin_eV": 0.42}, "ground_state": {"method": "r²SCAN+rVV10", "program": "dft", "energy_above_hull_meV_per_atom": 71, "magnetic_order": "antiferromagnetic", "kind_of_order_is_decided_in_this_method": false}, "notes_on_the_results": {"notes": ["Electrons: 0.39 mₑ along [101], 9.14 along [10−1] and 780 along b, with a harmonic mean of 1.13. Within the layers the mass runs from 0.39 mₑ along [101] to 9.14 along [10−1], with a harmonic mean of 0.75. Their density-of-states mass, with all bands and valleys, is 4.50 mₑ. At the edge's own wavevector, the next band of its spin lies 0.20 eV higher. Among the states within 0.1 eV of the edge, that vertical distance falls to about 0.03 eV.", "The gap of these bands, 0.33 eV, is well under HSE06's, 1.09, so their edges may be other states than the real ones, or have other shapes.", "The magnetic cell is twice as large as the crystal's primitive cell. That folds the bands, so the next band can be the same one, brought from another wavevector.", "The remaining notes are on the crystal's structure and ground state.", "The ground state's moments on protactinium are the spins alone, without the orbital moments that spin–orbit coupling brings. The real moments on protactinium, and their order, may be quite different, or they may vanish.", "The magnetic order is undecided, since the lowest states are too close to rank with confidence.", "The gap depends on the order: in r²SCAN+rVV10 and on the same k-points, another state, with a net moment of 2.0 μB per formula unit, has a gap that is 0.11 eV narrower."]}, "run_times": {"this_property": ["r²SCAN+rVV10 single point with band energies, 6 runs (16 atoms, 90 k-points, spin-polarised): from 22 s (bands at 1 k-point) to 2.8 min (bands at 320 k-points) on 16 vCPUs, summing to 11 min.", "BoltzTraP2, band interpolation and Boltzmann transport (16 atoms, 14 bands, 488 irreducible k-points): 6 s on 4 vCPUs (AMD EPYC).", "Together these used 3.1 vCPU-hours."]}}